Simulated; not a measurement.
{"formula": "NiAl2Br8", "space_group": "C2/c", "property": "refractive index and optical absorption", "method": {"name": "r²SCAN+U+rVV10 by independent particles, moved to HSE06's gap, without excitons, local fields, phonons or spin–orbit coupling", "program": "dft", "known_error": "We have no test on magnets, and in our tests on 54 other crystals with direct gaps over 1.2 eV, it missed the refractive index measured below the gap by 3% on average."}, "notes": ["In a magnet one shift for all transitions is crude, and those within an ion's own shell, which colour many such crystals, are missing. Local fields would lower the index and the absorption most for light polarised perpendicular to its chains.", "The onsets share the error of HSE06's gap. In our tests on 44 magnetic insulators of 3d metals, HSE06 missed the measured gap, mostly an edge of absorption, by 0.7 eV on average, and was usually too wide.", "Coordinates of k are in the reciprocal axes of the conventional cell.", "The remaining notes are on the crystal's structure and ground state.", "In our tests on five chlorides and bromides, the gap in r²SCAN with a U was up to 1.5 eV too narrow.", "r²SCAN+U+rVV10 can choose the wrong magnetic order, or give one to a crystal that really has none."], "caution": "The crystal's structure or ground state is in some doubt; see the notes after the results.", "structure": {"cell": {"a": 17.952, "b": 7.837, "c": 12.22, "beta": 131.64}, "sites": [["Ni", "4e", 0, -0.0019, 0.25], ["Al", "8f", 0.0861, 0.2506, 0.5323], ["Br", "8f", 0.0745, 0.2285, 0.1969], ["Br", "8f", 0.0861, 0.2472, 0.7234], ["Br", "8f", 0.1557, 0.0048, 0.5226], ["Br", "8f", 0.1659, 0.4901, 0.5567]], "relaxed_in": "r²SCAN+U+rVV10 (U = 2.4 eV on Ni)", "starting_structure": "a calculated one from the Alexandria database"}, "values": {"refractive_index_at_long_wavelengths": 1.86, "electronic_permittivity": 3.44, "refractive_index_at_589_nm": 1.9, "refractive_index_at_589_nm_by_polarisation": {"perpendicular to the bc plane": 1.87, "along b": 1.9, "along c": 1.93}, "birefringence_at_long_wavelengths": 0.044, "birefringence_at_589_nm": 0.053, "abbe_number": 25, "onset_of_direct_absorption_at_1_per_μm_eV": 3.6, "onset_above_band_gap_eV": 0.07, "onset_of_direct_absorption_at_10_per_μm_eV": 3.79, "direct_absorption_at_589_nm_per_μm": 0, "efficiency_of_an_ideal_solar_cell_0.5_μm_thick_by_direct_absorption_percent": 0.9}, "ground_state": {"method": "r²SCAN+U+rVV10", "program": "dft", "energy_above_hull_meV_per_atom": 10, "magnetic_order": "antiferromagnetic", "kind_of_order_is_decided_in_this_method": false}, "notes_on_the_results": {"notes": ["Every transition is moved up by 0.95 eV, which makes the least direct gap 3.57 eV, as in HSE06. The band gap in HSE06 is 3.53 eV, and without phonons nothing is absorbed between the two.", "The transition across r²SCAN+U+rVV10's least direct gap, at the zone-boundary point k = (0.5, 0.5, 0), is weak: its Kane energy 2|p|²/m is 0.02 eV, as a mean over polarisations. No transition at that point up to 3.0 eV higher has a mean Kane energy of 1 eV.", "The polarisations' onsets lie close together: their spread, from where one reaches 1 per μm to where all do, is 0.06 eV.", "Up to 11 eV, the mean ε₂, smoothed by 0.1 eV, has peaks of 1.0 at 3.9 eV, 0.60 at 5.1 eV and 5.8 at 9.8 eV.", "The remaining notes are on the crystal's structure and ground state.", "The crystal's relaxation moved far from the starting structure.", "The magnetic order is undecided, since the lowest states are too close to rank with confidence."]}, "run_times": {"this_property": ["HSE06 single point with band energies (22 atoms, 16 k-points, bands at 5 k-points, spin-polarised): 1.9 min on 32 vCPUs (Intel Xeon).", "r²SCAN+U+rVV10 single point with independent-particle optics (22 atoms, 60 k-points, 30-point k-mesh for the optics, 203 bands, k·p interpolation between the k-points, spin-polarised): 62 s on 16 vCPUs (AMD EPYC).", "r²SCAN+U+rVV10 single point with independent-particle optics (22 atoms, 60 k-points, 1 k-point for the optics, 58 empty bands, spin-polarised): 3.0 min on 16 vCPUs (Intel Xeon).", "Together these used 2.1 vCPU-hours."]}}